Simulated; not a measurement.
{"formula": "DyFeGe2O7", "space_group": "C2/m", "property": "band gap and magnetic moments under pressure", "method": {"name": "r²SCAN+U (U = 2.5 eV on Fe), from cells of slightly less and more volume with the shape and atoms relaxed, at 0 K", "program": "our DFT code", "known_error": "In our tests of r²SCAN on nine mostly stiff crystals without moments, the gap's dE/d ln V was on average 1.0 eV from the measured one and its dE/dP 7 meV per GPa, though a soft crystal's error per GPa can be many times that, and those tests say nothing of a magnet's slopes; none of those tests used our PAW files with 4f in the core."}, "notes": ["With 4f held in the core, the band edges are those of the other electrons, and the real crystal may have a 4f level between them.", "The remaining notes are on the crystal's structure and ground state.", "Dy is calculated as trivalent, with its 4f electrons held in the core, so their moment and levels are left out. Its PAW file is pslibrary's, regenerated with an added f projector that was set by agreement with VASP.", "In our tests on oxides, the gap in r²SCAN with a U missed measured ones by 0.5 eV on average, and was about as often too wide as too narrow.", "r²SCAN+U can choose the wrong magnetic order, or give one to a crystal that really has none."], "caution": "Some of these results are doubtful; see the notes after them.", "values": {"gap_slope_with_pressure_meV_per_GPa": -4.9, "gap_slope_with_log_volume_eV": 0.51, "least_direct_gap_slope_with_log_volume_eV": 0.31, "log_moment_slope_with_log_volume": 0.04, "hydrostatic_bulk_modulus_GPa": 105}, "structure": {"cell": {"a": 10.765, "b": 8.5, "c": 6.708, "beta": 117.71}, "sites": [["Dy", "4g", 0, 0.2116, 0], ["Fe", "4h", 0, 0.3028, 0.5], ["Ge", "4i", 0.2212, 0, 0.5154], ["Ge", "4i", 0.3002, 0, 0.0705], ["O", "4i", 0.1301, 0, 0.0309], ["O", "4i", 0.3166, 0, 0.8142], ["O", "4i", 0.3686, 0, 0.4656], ["O", "8j", 0.1124, 0.1651, 0.4024], ["O", "8j", 0.1128, 0.3213, 0.8298]], "relaxed_in": "r²SCAN+U (U = 2.5 eV on Fe)", "starting_structure": "a calculated one from the Materials Project"}, "ground_state": {"method": "r²SCAN+U", "program": "our DFT code", "energy_above_hull_meV_per_atom": 25, "band_gap_eV": 3.05, "magnetic_order_without_4f_moments": "antiferromagnetic"}, "notes_on_the_results": {"notes": ["With 2% less and more volume (steps of 0.02 in ln V), and the shape and atoms relaxed, in the same magnetic order, the pressure changes by +2.17 and −2.05 GPa, which is a bulk modulus of 105 GPa. Each 1% of volume changes a by 0.04%, b by 0.65% and c by 0.09%, and the angles too.", "The r²SCAN+U gap changes by −14 meV when squeezed and by +7 meV when stretched, so dE/d ln V is 0.51 eV and dE/dP is −4.9 meV per GPa. The two sides differ, so that slope is rough.", "The least direct gap changes by −10 meV when squeezed and by +3 meV when stretched, so its dE/d ln V is 0.31 eV and its dE/dP is −2.9 meV per GPa. The two sides differ, so that slope is rough.", "The integral of the spin density's size, which is 0.44 μB per atom, changes by −0.07% when squeezed and by +0.07% when stretched, so d ln m/d ln V is 0.04.", "In this method a strain lowers the structure's energy, so it is mechanically unstable, and these results are for it with its symmetry kept.", "A slope of under 1 eV in the volume is within the method's error, so even its sign is unsure.", "The remaining notes are on the crystal's structure and ground state.", "The crystal's relaxation began in space group P2_1/m with 44 atoms in the primitive cell, and ended within 0.03 Å of the higher symmetry of space group C2/m."]}, "run_times": {"this_property": ["Our DFT code, r²SCAN+U relaxation in a fixed cell, 9 runs (88 atoms, 36 k-points, spin-polarised): from 3.2 min (1 step) to 7.7 min (6 steps) on 16 vCPUs, summing to 50 min.", "Our DFT code, r²SCAN+U single point, 2 runs (44 atoms, 75 k-points, spin-polarised): 30 to 45 s each on 16 vCPUs (Intel Xeon).", "Our DFT code, r²SCAN+U single point with band energies, 3 runs (44 atoms, 75 k-points, bands at 52 k-points, spin-polarised): 71 to 77 s each on 16 vCPUs (Intel Xeon), summing to 3.7 min.", "Together these used 15 vCPU-hours."]}}